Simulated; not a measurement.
{"formula": "Ba3La7Cr7Ti3O30", "space_group": "P1", "property": "band gap", "method": {"name": "HSE06, without phonons or spin–orbit coupling", "program": "dft", "known_error": "In our tests on 44 magnetic insulators of 3d metals, HSE06 missed the measured gap, mostly an edge of absorption, by 0.7 eV on average, and was usually too wide."}, "notes": ["Whether the gap is direct is left open, since the calculated cell is nearly 5 copies of a smaller one, whose bands it folds together.", "Excitations within a partly filled d shell can absorb light far below this gap.", "The remaining notes are on the crystal's structure and ground state.", "r²SCAN+U can choose the wrong magnetic order, or give one to a crystal that really has none."], "caution": "The crystal's structure or ground state is in some doubt; see the notes after the results.", "values": {"band_gap_eV": 3.34, "gap_type": null, "least_direct_gap_eV": null, "sizes_of_the_largest_moments_within_atomic_spheres_μB": {"Cr": 2.41}}, "structure": {"cell": {"a": 5.586, "b": 7.822, "c": 14.61, "alpha": 105.46, "beta": 101.07, "gamma": 90}, "sites": [["Ba", "1a", 0, 0, 0], ["Ba", "1a", -0.0004, 0.5037, 0.9982], ["Ba", "1a", 0.3908, 0.4011, 0.7917], ["La", "1a", 0.2073, 0.7012, 0.3992], ["La", "1a", 0.1917, 0.199, 0.3948], ["La", "1a", 0.3932, 0.895, 0.7951], ["La", "1a", 0.5975, 0.0991, 0.2], ["La", "1a", 0.6023, 0.6045, 0.2025], ["La", "1a", 0.7961, 0.7981, 0.5982], ["La", "1a", 0.7993, 0.3007, 0.5902], ["Cr", "1a", 0.0981, 0.3528, 0.2003], ["Cr", "1a", 0.0984, 0.851, 0.2004], ["Cr", "1a", 0.2958, 0.0477, 0.5939], ["Cr", "1a", 0.2961, 0.5496, 0.5943], ["Cr", "1a", 0.6991, 0.4504, 0.3966], ["Cr", "1a", 0.6996, 0.9501, 0.3977], ["Cr", "1a", 0.8933, 0.6508, 0.794], ["Ti", "1a", 0.4983, 0.7506, 0.9973], ["Ti", "1a", 0.5006, 0.2524, 0.0007], ["Ti", "1a", 0.8939, 0.15, 0.7938], ["O", "1a", 0.0075, 0.4589, 0.4902], ["O", "1a", 0.0669, 0.575, 0.6852], ["O", "1a", 0.0393, 0.6051, 0.2069], ["O", "1a", 0.0719, 0.1139, 0.6879], ["O", "1a", 0.1641, 0.1046, 0.2055], ["O", "1a", 0.1979, 0.2014, 0.8944], ["O", "1a", 0.205, 0.698, 0.8951], ["O", "1a", 0.229, 0.7977, 0.5917], ["O", "1a", 0.3142, 0.7831, 0.1033], ["O", "1a", 0.3652, 0.2968, 0.5908], ["O", "1a", 0.3154, 0.3239, 0.1034], ["O", "1a", 0.3921, 0.4392, 0.3017], ["O", "1a", 0.3963, 0.8657, 0.3006], ["O", "1a", 0.5083, -0.0376, 0.4996], ["O", "1a", 0.4787, 1.0044, 1.003], ["O", "1a", 0.5202, 0.5004, -0.0012], ["O", "1a", 0.5137, 0.5391, 0.5007], ["O", "1a", 0.585, 0.6404, 0.699], ["O", "1a", 0.5888, 0.0623, 0.6985], ["O", "1a", 0.6289, 0.2008, 0.3983], ["O", "1a", 0.6874, 0.1761, 0.8936], ["O", "1a", 0.689, 0.7218, 0.8961], ["O", "1a", 0.7694, 0.6988, 0.3943], ["O", "1a", 0.7886, 0.8178, 0.1019], ["O", "1a", 0.7912, 0.2869, 0.0996], ["O", "1a", 0.8844, 0.3596, 0.2936], ["O", "1a", 0.8654, 0.3921, 0.7901], ["O", "1a", 0.9427, 0.8969, 0.7884], ["O", "1a", 0.89, 0.9379, 0.2961], ["O", "1a", 1.0041, 0.0377, 0.4927]], "relaxed_in": "r²SCAN+U (U = 1 eV on Cr and 1.4 eV on Ti)", "starting_structure": "a calculated one from the Materials Project"}, "ground_state": {"method": "r²SCAN+U", "program": "dft", "energy_above_hull_meV_per_atom": 8, "band_gap_eV": 2.19, "magnetic_order": "ferrimagnetic", "kind_of_order_is_decided_in_this_method": false}, "notes_on_the_results": {"notes": ["The remaining notes are on the crystal's structure and ground state.", "The crystal's relaxation moved far from the starting structure.", "The magnetic order is undecided, since the lowest states are too close to rank with confidence."]}, "run_times": {"this_property": ["HSE06 single point with band energies (50 atoms, 18 k-points, bands at 9 k-points, spin-polarised): 6.5 min on 32 vCPUs (AMD EPYC)."]}}